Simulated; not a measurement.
{"formula": "YBO3", "space_group": "Cmcm", "property": "Seebeck coefficient against doping and temperature", "of": {"carriers": "electrons"}, "method": {"name": "Boltzmann equation at a constant relaxation time, on r²SCAN's bands with spin–orbit coupling", "program": "The DFT code and BoltzTraP2 26.3.1", "known_error": "In our only tests with gaps over 1 eV in r²SCAN, on three oxides and TiCoSb, whose gaps reach 2.2 eV, it fell short of all 14 measured coefficients, typically by a third. Our checks add no k-points between the lines that a note describes, so a value can occasionally be off by several times what they show, above all where many bands cross near an edge, as in a supercell."}, "notes": ["Each mass is that of one parabolic band with as many electrons and the same conductivity or Seebeck coefficient.", "The values without an axis are for grains of all orientations side by side.", "While one sign of carrier conducts, the coefficient depends on how the relaxation time changes with energy, and not on its length. The second set of values has scattering in proportion to the density of states, which in doped crystals missed measurements by more, nearly always falling short, and sometimes had the wrong sign.", "Doping only moves the Fermi level in the static crystal's bands, which is crude at 10²¹ per cm³. Phonon drag and polarons are left out, and whether the crystal can be so doped or so heated isn't calculated.", "The remaining notes are on the crystal's structure and ground state.", "The gap in r²SCAN is typically 20 to 30% too narrow, by our tests."], "caution": "Some of these results are doubtful; see the notes after them.", "values": {"net_doping_per_cm3": [1e+18, 1e+19, 1e+20, 1e+21], "seebeck_coefficient_microvolt_per_K": {"300 K": [-653, -455, -258, -84], "600 K": [-733, -534, -337, -154], "900 K": [-783, -585, -387, -197]}, "seebeck_coefficient_with_scattering_by_density_of_states_microvolt_per_K": {"300 K": [-633, -435, -239, -62], "600 K": [-696, -498, -300, -107], "900 K": [-735, -537, -338, -144]}, "seebeck_coefficient_by_axis_microvolt_per_K": {"a": {"300 K": [-664, -466, -274, -121], "600 K": [-779, -581, -384, -199], "900 K": [-829, -630, -432, -237]}, "b": {"300 K": [-645, -447, -249, -67], "600 K": [-712, -514, -316, -130], "900 K": [-759, -561, -363, -174]}, "c": {"300 K": [-658, -460, -263, -88], "600 K": [-739, -540, -343, -159], "900 K": [-788, -590, -392, -201]}}, "conductivity_over_relaxation_time_1e18_per_ohm_m_s": {"300 K": [0.014, 0.14, 1.3, 12], "600 K": [0.012, 0.12, 1.2, 12], "900 K": [0.011, 0.11, 1.1, 11]}, "conductivity_over_relaxation_time_by_axis_1e18_per_ohm_m_s": {"a": {"300 K": [0.0028, 0.028, 0.27, 3.2], "600 K": [0.0032, 0.032, 0.33, 3.7], "900 K": [0.0037, 0.037, 0.37, 4.0]}, "b": {"300 K": [0.016, 0.16, 1.6, 13], "600 K": [0.013, 0.13, 1.3, 11], "900 K": [0.011, 0.11, 1.1, 9.6]}, "c": {"300 K": [0.022, 0.22, 2.1, 21], "600 K": [0.021, 0.21, 2.1, 20], "900 K": [0.019, 0.19, 1.9, 18]}}, "fermi_level_above_the_conduction_band_bottom_eV": {"300 K": [-0.14, -0.08, -0.01, 0.09], "600 K": [-0.32, -0.21, -0.08, 0.07], "900 K": [-0.53, -0.35, -0.17, 0.03]}, "conductivity_mass_in_electron_masses": {"300 K": [2.1, 2.1, 2.1, 2.3], "600 K": [2.3, 2.3, 2.3, 2.4], "900 K": [2.5, 2.5, 2.5, 2.6]}, "seebeck_mass_in_electron_masses": {"300 K": [3.5, 3.4, 3.4, 2.9], "600 K": [3.2, 3.2, 3.2, 3.2], "900 K": [3.1, 3.1, 3.1, 3.1]}, "highest_power_factor_over_relaxation_time_1e10_W_per_m_K2_s": {"300 K": 11, "600 K": 27, "900 K": 41}, "doping_at_that_power_factor_per_cm3": {"300 K": 3e+20, "600 K": 1e+21, "900 K": 1e+21}, "seebeck_coefficient_at_that_power_factor_microvolt_per_K": {"300 K": -164, "600 K": -154, "900 K": -197}, "gap_of_these_bands_eV": 5.88}, "structure": {"cell": {"a": 11.34, "b": 6.538, "c": 8.821}, "sites": [["Y", "4a", 0, 0, 0], ["Y", "8e", 0.3296, 0, 0], ["B", "4c", 0, 0.4241, 0.25], ["B", "8g", 0.1204, 0.7862, 0.25], ["O", "4c", 0, 0.8818, 0.25], ["O", "8f", 0, 0.3156, 0.1066], ["O", "8g", 0.1085, 0.5568, 0.25], ["O", "16h", 0.1751, 0.1587, 0.6084]], "relaxed_in": "r²SCAN", "starting_structure": "a calculated one from the Materials Project"}, "ground_state": {"method": "r²SCAN", "program": "dft", "energy_above_hull_meV_per_atom": 0, "magnetic_order": "none"}, "notes_on_the_results": {"notes": ["The bands have a gap of 5.88 eV, against a gap of 5.88 eV without spin–orbit coupling.", "Within 0.3 eV of their bottom, the conduction bands have minima at the zone-boundary point k = (0.5, 0.5, 0) (2 valleys), at a point near k = (1, 0.22, 0) (2 valleys, 0.18 eV higher) and at a point near k = (1, 0.33, 0) (2 valleys, 0.20 eV higher). Here k is in the reciprocal axes of the conventional cell. Valleys with a barrier of under 15 meV between them count as one. Where two bands cross, the interpolation can make the crossing look like a valley.", "The sums count the calculated bands' states within 1.2 eV of the band edges, with BoltzTraP2's limit on the Fermi function's argument (fd._FD_XMAX) set to 60. For the second set, our script finds the mean squared velocity at each energy in bins of 0.005 meV, on up to eight randomly shifted k-meshes.", "BoltzTraP2 interpolated the bands from 387 k-points that symmetry leaves distinct, and misses further points near the edges by about 1 meV. The crystal's lattice planes lie up to 8.8 Å apart, so each k-point near a band edge was put on a line of 16 across the zone, at right angles to those planes. As a check, the sums were repeated with lines of half as many, and with a Fourier series that is smoother from one line to the next, each time with other random shifts. That changes the given tables of Seebeck coefficients and conductivities by 4% or less, with a coefficient's size taken as at least 86 μV/K and at most 500.", "The highest power factor is sought among the dopings of 10¹⁷ to 10²¹ per cm³ that give the coefficient the carriers' own sign, and leave the Fermi level within 0.5 eV of the gap. At 600 and 900 K it is still rising at one of those limits."]}, "run_times": {"this_property": ["r²SCAN+SOC single point with band energies, 4 runs (30 atoms, 36 k-points): from 20 s (bands at 34 k-points) to 3.9 min (bands at 114 k-points) on 16 vCPUs, summing to 7.3 min.", "BoltzTraP2, band interpolation and Boltzmann transport, 3 runs (30 atoms, 28 bands): from 36 s (197 irreducible k-points) to 46 s (387 irreducible k-points) on 4 vCPUs (AMD EPYC), summing to 2.1 min.", "BoltzTraP2, band interpolation and search for valleys (30 atoms, 28 bands, 164 irreducible k-points): 2 s on 4 vCPUs (Intel Xeon).", "Together these used 2.1 vCPU-hours."]}}